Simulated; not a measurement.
{"formula": "K2TlAsCl6", "space_group": "R3", "property": "refractive index and optical absorption", "method": {"name": "r²SCAN with spin–orbit coupling, by independent particles, with the shift that would give HSE06's gap without the coupling, and without excitons, local fields or phonons", "program": "dft", "known_error": "In our tests it missed 15 measured gaps of compounds of Tl, Pb or Bi by 0.4 eV on average, mostly too low, and eight refractive indices were 4% too high."}, "notes": ["Each transition is smeared by 0.1 eV, which limits how well an onset is placed.", "In our tests on five halides of Tl or Pb, HSE06's gap with the coupling was 0.4 to 1.0 eV narrower than the measured one.", "The remaining notes are on the crystal's structure and ground state.", "Without spin–orbit coupling, the gap in r²SCAN+rVV10 of a halide of Tl or Pb is typically about 10% too narrow.", "With spin–orbit coupling a gap in r²SCAN+rVV10 is usually too narrow, so it needn't be nearer the real one than the gap without."], "values": {"refractive_index_at_long_wavelengths": 2.0, "electronic_permittivity": 3.99, "refractive_index_at_589_nm": 2.14, "refractive_index_at_589_nm_by_polarisation": {"across c": 2.15, "along c": 2.12}, "birefringence_at_long_wavelengths": 0.018, "birefringence_at_589_nm": 0.026, "abbe_number": null, "onset_of_direct_absorption_at_1_per_μm_eV": 2.57, "onset_above_band_gap_eV": 0.07, "onset_of_direct_absorption_at_10_per_μm_eV": 3.32, "direct_absorption_at_589_nm_per_μm": 0, "efficiency_of_an_ideal_solar_cell_0.5_μm_thick_by_direct_absorption_percent": 10.5}, "structure": {"cell": {"a": 7.562, "c": 18.417}, "sites": [["K", "3a", 0, 0, 0], ["K", "3a", 0, 0, 0.4885], ["Tl", "3a", 0, 0, 0.2153], ["As", "3a", 0, 0, 0.708], ["Cl", "9b", 0.0316, 0.4169, 0.4495], ["Cl", "9b", 0.0888, 0.702, 0.2941]], "relaxed_in": "r²SCAN+rVV10", "starting_structure": "a calculated one from the Alexandria database"}, "ground_state": {"method": "r²SCAN+rVV10", "program": "dft", "energy_above_hull_meV_per_atom": 48, "magnetic_order": "none"}, "notes_on_the_results": {"notes": ["Every transition is moved up by 0.44 eV, which without the coupling would make the least direct gap 2.86 eV, as in HSE06. The coupling narrows r²SCAN's least direct gap by 0.35 eV, to 2.06 eV, which the shift makes 2.51 eV. It narrows r²SCAN's band gap by 0.36 eV, and the same change turns the 2.86 eV in HSE06 into 2.50 eV.", "Some polarisation reaches 1 per μm at 2.55 eV, and at 2.70 eV all of them do, a spread of 0.15 eV. By axis, it is first reached at 2.55 eV across c and 2.70 eV along c.", "Up to 10 eV, the mean ε₂, smoothed by 0.1 eV, has peaks of 4.1 at 4.2 eV and 4.3 at 5.9 eV.", "The mean index rises by 0.1719 from 656 to 486 nm, for an Abbe number of 6.6, which doesn't count, since the crystal absorbs at or near those wavelengths.", "Sunlight (AM1.5G) offers 6.2 mA/cm² above the band gap of 2.50 eV, of which a film 500 nm thick on a mirror, with no reflection at its front, absorbs 5.2. With only the radiative loss of a perfect absorber with that gap, a film's efficiency would be 10.5%.", "Without the coupling, by the same functional and shift, absorption would reach 1 per μm at 2.87 eV, which is 0.01 eV above its band gap of 2.86 eV; the spread between polarisations would be 0.13 eV; the index at 589 nm would be 2.11; the Abbe number would be 8.7; a film's efficiency would be 6.0%."]}, "run_times": {"this_property": ["r²SCAN single point, 2 runs (10 atoms): 10 s (3×3×3 k-mesh) and 15 s (5×5×5 k-mesh) on 4 vCPUs (Intel Xeon).", "r²SCAN single point with band energies, 2 runs (10 atoms, 3×3×3 k-mesh): 10 s (bands at 3 k-points) and 23 s (bands at 40 k-points) on 4 vCPUs (Intel Xeon).", "HSE06 single point with band energies (10 atoms, 3×3×3 k-mesh, bands at 1 k-point): 21 s on 16 vCPUs (Intel Xeon).", "r²SCAN+SOC single point with band energies (10 atoms, 3×3×3 k-mesh, with a search for the band edges over many further k-points): 10 s on 16 vCPUs (Intel Xeon).", "r²SCAN+SOC single point with independent-particle optics (10 atoms, 4×4×4 k-mesh, 12×12×12 k-mesh for the optics, 196 bands): 8.0 min on 16 vCPUs (Intel Xeon).", "r²SCAN single point with independent-particle optics (10 atoms, 4×4×4 k-mesh, 12×12×12 k-mesh for the optics, 98 bands): 87 s on 16 vCPUs (Intel Xeon).", "r²SCAN single point with independent-particle optics (10 atoms, 4×4×4 k-mesh, 98 bands, k·p interpolation between the k-points): 39 s on 4 vCPUs (Intel Xeon).", "Together these used 2.8 vCPU-hours."]}}